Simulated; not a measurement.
{"formula": "C8H18N2S", "space_group": "P-1", "property": "band gap", "method": {"name": "HSE06, without phonons or spin–orbit coupling, but for the values that name the coupling", "program": "dft", "known_error": ""}, "notes": ["Coordinates of k are in the reciprocal axes of the conventional cell."], "values": {"band_gap_eV": 3.89, "gap_type": "direct", "valence_top_at": "zone-boundary point k = (0.5, 0.5, 0.5)", "conduction_bottom_at": "zone-boundary point k = (0.5, 0.5, 0.5)", "least_direct_gap_eV": 3.89, "band_gap_with_spin_orbit_eV": 3.89}, "structure": {"cell": {"a": 5.848, "b": 9.136, "c": 9.729, "alpha": 71.92, "beta": 88.16, "gamma": 85.35}, "sites": [["C", "2i", 0.0014, 0.245, 0.1284], ["C", "2i", 0.0247, 0.5986, 0.7009], ["C", "2i", 0.1265, 0.285, 0.2463], ["C", "2i", 0.211, 0.146, 0.7664], ["C", "2i", 0.3544, 0.3522, 0.1884], ["C", "2i", 0.4537, 0.7802, 0.1219], ["C", "2i", 0.4661, 0.1755, 0.7493], ["C", "2i", 0.4974, 0.6931, 0.3899], ["H", "2i", 0.042, 0.6494, 0.9602], ["H", "2i", 0.0656, 0.4938, 0.7907], ["H", "2i", 0.0623, 0.4323, 0.3828], ["H", "2i", 0.108, 0.1654, 0.0856], ["H", "2i", 0.1574, 0.8076, 0.8287], ["H", "2i", 0.1102, 0.2515, 0.7681], ["H", "2i", 0.1844, 0.6482, 0.6555], ["H", "2i", 0.1539, 0.1122, 0.6755], ["H", "2i", 0.1792, 0.0552, 0.867], ["H", "2i", 0.2711, 0.7611, 0.1321], ["H", "2i", 0.3159, 0.6709, 0.4066], ["H", "2i", 0.3232, 0.4546, 0.0945], ["H", "2i", 0.4391, 0.3869, 0.2705], ["H", "2i", 0.4077, 0.412, 0.6177], ["H", "2i", 0.468, 0.2684, 0.1556], ["H", "2i", 0.4397, 0.2818, 0.5158], ["H", "2i", 0.4829, 0.8703, 0.0203], ["H", "2i", 0.4512, 0.3265, 0.8819], ["N", "2i", 0.1641, 0.1478, 0.3737], ["N", "2i", 0.4075, 0.9739, 0.2436], ["S", "2i", 0.2917, 0.9924, 0.3831]], "relaxed_in": "r²SCAN+rVV10", "starting_structure": "a measured one from the Crystallography Open Database"}, "ground_state": {"method": "r²SCAN+rVV10", "program": "dft", "energy_above_hull_meV_per_atom": 149, "band_gap_eV": 3.02, "magnetic_order": "none"}, "notes_on_the_results": {"notes": ["The valence bands are as high at a point near k = (0.13, 0.41, −0.22), to within 0.01 eV.", "Spin–orbit coupling doesn't change the gap in r²SCAN on this structure, and so is taken not to change HSE06's.", "The remaining notes are on the crystal's structure and ground state.", "Its volume ends 6% smaller than in the measured structure from which it began. The calculation leaves out thermal and zero-point expansion."]}, "run_times": {"this_property": ["HSE06 single point with band energies (58 atoms, 12 k-points, bands at 5 k-points): 19 s on 16 vCPUs (AMD EPYC).", "r²SCAN single point, 2 runs (58 atoms): 6 s (24 k-points) and 13 s (80 k-points) on 16 vCPUs.", "r²SCAN single point with band energies, 2 runs (58 atoms, 24 k-points): 10 s (bands at 38 k-points) and 19 s (bands at 92 k-points) on 16 vCPUs (AMD EPYC).", "r²SCAN+SOC single point with band energies (58 atoms, 24 k-points, with a search for the band edges over many further k-points): 18 s on 16 vCPUs (AMD EPYC).", "Together these used 23 vCPU-minutes.", "Of these, the runs added for a study of the band edges with spin–orbit coupling (methods run: r²SCAN, r²SCAN+SOC) used 18 vCPU-minutes.", "A calculation may also rest on runs that weren't added for it."]}}